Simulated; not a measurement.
{"formula": "K2Pu3O8(SeO3)2", "space_group": "P-1", "property": "band gap", "method": {"name": "HSE06, without phonons or spin–orbit coupling", "program": "dft", "known_error": "We have no test on such magnets, and in our tests on four magnetic dioxides of actinides HSE06 missed the measured gap by 0.3 eV on average."}, "notes": ["The least direct gap is taken within one spin.", "Spin–orbit coupling, which is left out, splits a partly filled f shell, and may change this gap markedly.", "Coordinates of k are in the reciprocal axes of the conventional cell.", "The remaining notes are on the crystal's structure and ground state.", "A partly filled 5f shell has several states in r²SCAN, and a calculation can end in one that is up to 0.1 eV per atom above the lowest, with another gap and another ranking of the magnetic orders.", "r²SCAN puts the filled 5f levels of plutonium too high and the empty ones too low, so the real gap may be much wider than r²SCAN's, as it was by 1.5 to 2 eV in our tests of three dioxides.", "r²SCAN can choose the wrong magnetic order, or give one to a crystal that really has none."], "caution": "The crystal's structure or ground state is in some doubt; see the notes after the results.", "values": {"band_gap_eV": 2.66, "gap_type": "indirect", "valence_top_at": "Γ", "conduction_bottom_at": "zone-boundary point k = (0.5, 0, 0)", "least_direct_gap_eV": 2.74, "least_direct_gap_at": "Γ", "band_gap_with_spin_orbit_eV": null}, "structure": {"cell": {"a": 6.958, "b": 6.826, "c": 8.19, "alpha": 105.57, "beta": 101.37, "gamma": 101.65}, "sites": [["K", "2i", 0.2847, 0.6308, 0.1644], ["Pu", "1a", 0, 0, 0], ["Pu", "2i", 0.406, 0.8158, 0.7732], ["Se", "2i", 0.1561, 0.3126, 0.4391], ["O", "2i", 0.0421, 0.7123, 0.7343], ["O", "2i", 0.0633, 0.2206, 0.9255], ["O", "2i", 0.2837, 0.5682, 0.4829], ["O", "2i", 0.3123, 0.9646, 0.0149], ["O", "2i", 0.2771, 0.174, 0.3088], ["O", "2i", 0.3788, 0.0234, 0.6881], ["O", "2i", 0.4279, 0.6017, 0.8528]], "relaxed_in": "r²SCAN", "starting_structure": "a guess, made by putting other elements into another crystal's structure, and relaxing or resizing it with learned potentials"}, "ground_state": {"method": "r²SCAN", "program": "dft", "energy_above_hull_meV_per_atom": 0, "band_gap_eV": 1.06, "band_gap_with_spin_orbit_eV": 1.03, "magnetic_order": "ferromagnetic", "kind_of_order_is_decided_in_this_method": false}, "notes_on_the_results": {"notes": ["Both edges belong to the majority spin.", "HSE06 with spin–orbit coupling isn't set up here for magnets. The change that the coupling makes in r²SCAN would leave a gap of 2.62 eV, but what it does to this partly filled shell there needn't hold in HSE06.", "The remaining notes are on the crystal's structure and ground state.", "The crystal's relaxation moved far from the starting structure.", "The ground state's moments on plutonium are the spins alone, without the orbital moments that spin–orbit coupling brings. The real moments on plutonium, and their order, may be quite different, or they may vanish.", "The magnetic order is undecided, since the lowest states are too close to rank with confidence.", "The gap depends on the order: in r²SCAN and on the same k-points, another state, with opposed spins and no net moment, has a gap that is 0.06 eV wider."]}, "run_times": {"this_property": ["HSE06 single point with band energies, 2 runs (21 atoms, 3×3×3 k-mesh, bands at 7 k-points, spin-polarised): 16 to 30 min each on 16 vCPUs (Intel Xeon).", "PBEsol+U single point, with its SCF unconverged (21 atoms, 12 k-points, spin-polarised): 84 s on 4 vCPUs (Intel Xeon).", "PBEsol+U single point, 2 runs (21 atoms, 12 k-points, spin-polarised): 41 s to 4.6 min each on 4 vCPUs (Intel Xeon).", "PBEsol+U search for the lowest filling of the orbitals (21 atoms, 12 k-points, spin-polarised, light settings): 6.8 min on 4 vCPUs (Intel Xeon).", "Together these used 13 vCPU-hours."]}}